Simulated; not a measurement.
{"formula": "Ag3MnF7", "space_group": "Cm", "property": "band gap", "method": {"name": "HSE06, without phonons or spin–orbit coupling", "program": "dft", "known_error": "In our tests on 44 magnetic insulators of 3d metals, HSE06 missed the measured gap, mostly an edge of absorption, by 0.7 eV on average, and was usually too wide."}, "notes": ["Whether the gap is direct is judged in the zone of the magnetic cell, which is twice as large as the crystal's primitive cell and folds its bands.", "HSE06 can hold up moments and open a false gap in a compound that is really a metal, as many with one d electron or a mixed valence are.", "The remaining notes are on the crystal's structure and ground state.", "r²SCAN+U can choose the wrong magnetic order, or give one to a crystal that really has none."], "caution": "The crystal's structure or ground state is in some doubt; see the notes after the results.", "values": {"band_gap_eV": 1.01, "gap_type": "indirect", "least_direct_gap_eV": 1.05, "sizes_of_the_largest_moments_within_atomic_spheres_μB": {"Mn": 3.29, "Ag": 0.3, "F": 0.2}}, "structure": {"cell": {"a": 8.145, "b": 7.432, "c": 6.076, "beta": 124.07}, "sites": [["Ag", "2a", 0, 0, 0], ["Ag", "4b", 0.0146, 0.2606, 0.5366], ["Mn", "2a", 0.5088, 0, 0.0379], ["F", "2a", 0.3348, 0, 0.1922], ["F", "2a", 0.6451, 0, 0.8061], ["F", "2a", 0.9819, 0, 0.3815], ["F", "4b", 0.1594, 0.3186, 0.2767], ["F", "4b", 0.3575, 0.1841, 0.7971]], "relaxed_in": "r²SCAN+U (U = 1.7 eV on Mn)", "starting_structure": "a calculated one from the Alexandria database"}, "ground_state": {"method": "r²SCAN+U", "program": "dft", "energy_above_hull_meV_per_atom": 55, "band_gap_eV": 0.18, "magnetic_order": "antiferromagnetic"}, "notes_on_the_results": {"notes": ["The remaining notes are on the crystal's structure and ground state.", "Another structure of this formula, one from Alexandria in space group Cm too but with its atoms arranged differently, lies 32 meV per atom below the crystal."]}, "run_times": {"this_property": ["HSE06 single point with band energies, 2 runs (22 atoms, 24 k-points, bands at 5 k-points, spin-polarised): 2.1 to 3.0 min each on 16 vCPUs (AMD EPYC)."]}}